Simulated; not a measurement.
{"material": "amorphous SiO₂/largely crystalline HfO₂ with an oxide layer of 50% Dy and 50% Nd", "family": "dipole layers between amorphous silica and largely crystalline hafnia", "design": {"dopant": "Dy", "codopant": "Nd", "share": 50}, "added_cations_1e14_per_cm2": {"Dy": 3.63, "Nd": 3.63}, "method": "Learned potentials made this structure. NEP89 quenched the two films, and PET-MAD relaxed them, and then, with every mass set to 25 u, melted the middle of the stack at 5000 K, held it at 3200 K for 4.5 ps, cooled it to 1400 K in 9 ps and then to 100 K, and relaxed it. r²SCAN in our DFT code at 500 eV (PAW, Γ point, dipole correction) then relaxed it for up to 12 steps, towards 0.12 eV/Å. Atoms tagged 0 stayed where the potentials put them, and those tagged 2 moved as one body. The undoped stacks' and crystalline oxides' values were calculated beforehand in our DFT code, with the same PAW files. A threshold shift is the vacuum step of a blank, which is the same stack with a layer of HfO₂, less this stack's. The learned potential is poor for open 4f shells, so it melted Y in place of Dy, and only the DFT relaxation tells the two apart. There Dy is trivalent, with its 4f electrons held in the core, so their levels are left out of the gap. The learned potential is poor for open 4f shells, so it melted La in place of Nd, and only the DFT relaxation tells the two apart. There Nd is trivalent, with its 4f electrons held in the core, so their levels are left out of the gap.", "check_against_measurements": "This method missed its check: for six elements, differences between mean shifts were 0.32 V off, where 0.25 was allowed and predicting no change gives 0.44. That supports a large change's direction, and not its size. The other quantities are unchecked. Measured with Dy alone, in other stacks: about −0.25 V from a 1 nm cap, of which an unknown share reached the interface (Van Elshocht et al., Journal of Vacuum Science and Technology B 27, 209, 2009). No measured shift was compared for Nd.", "limits": "There is no silicon channel, gate metal or fixed charge, and the layer was put at the interface by hand. The potentials have no explicit long-range electrostatics. PET-MAD's energies favour large dipoles more than r²SCAN's do, so it probably exaggerates differences between layers. The slab's free faces can set its gap. The melt's height is fixed by an assumed volume for each oxide, which the added thickness mostly repeats.", "note": "This is one small glass. Its step scatters from glass to glass by 0.6 to 1.2 V, depending on the layer, so only the mean of many is a prediction. A state's shares are as our DFT code divides it among the atoms, and another division would give other shares.", "caution": "Some of these results are doubtful; see the notes after them.", "zero_of_the_shifts": "The blank only adds HfO₂ to HfO₂, which should shift nothing, yet its vacuum step lies 0.26 ± 0.05 V from that of the stack with no layer, for an unknown cause. So the zero of these shifts is unsure by about that much, and those from the blank were mostly more negative than the measured ones.", "threshold_shift_of_all_cells_V": {"mean": -0.592, "standard_error": 0.069, "cells": 128, "mean_from_the_stack_with_no_layer": -0.327}, "r2SCAN": {"vacuum_step_hafnia_less_silica_eV": -0.538, "slab_gap_eV": 4.037, "highest_filled_state_shares": {"O": 0.95, "Si": 0.0, "Hf": 0.02, "Nd": 0.02, "Dy": 0.01}, "lowest_empty_state_shares": {"O": 0.42, "Si": 0.0, "Hf": 0.56, "Nd": 0.01, "Dy": 0.0}, "threshold_shift_V": -0.982, "largest_force_left_eV_per_angstrom": 0.115, "dopants": {"Dy": {"effective_coordination_number": 5.65, "oxygen_bond_angstrom": 2.273, "share_of_its_oxygens_on_Si": 0.22, "share_of_its_oxygens_on_Hf": 0.78}, "Nd": {"effective_coordination_number": 5.76, "oxygen_bond_angstrom": 2.431, "share_of_its_oxygens_on_Si": 0.26, "share_of_its_oxygens_on_Hf": 0.74}}, "Si_O_Si_bridges": 45, "oxygens_on_one_Si": 6, "O_O_bonds": 0}, "structure_from_the_learned_potentials": {"cell_angstrom": [10.5, 10.5, 29.0], "elements": "O Si O Si O O O Si O O Si Si O O Si Si O Si O Si O O O O O O Si O O Si Si O Si O O O O O O O O O Si O Si Si Si Si O O O O O O O O Si Si O O O O Si Si O O Si O O O O Si O O Hf O Hf O O O O O O O Hf Hf O Hf O O O O O O O O O O O Hf O Hf O O O Hf Hf O Hf O Hf O O O O Hf O O O O O Hf Hf Hf O Hf O Hf O O O O O Hf Hf O Hf Hf Hf O Hf O Hf O O O O Nd Dy Nd O O O Nd Dy O O O Dy O O Dy O Nd", "tags": "10011010111001110001011000111001110010000001100101111000100010110011111012112111111111122212211122222221211122212221212122211111222121122221112211111111111111111111", "positions_angstrom": [[8.383, 2.135, 10.75], [8.084, 5.656, 6.473], [2.458, 1.23, 7.67], [1.737, 0.724, 11.929], [4.043, 6.012, 9.766], [4.621, 7.228, 5.378], [2.589, 3.06, 9.718], [8.967, 0.831, 7.058], [4.147, 6.936, 12.123], [5.808, 8.125, 10.359], [2.85, 3.362, 11.28], [7.81, 8.662, 6.675], [7.625, 8.585, 8.308], [8.542, 7.084, 10.486], [3.117, 6.292, 11.059], [6.587, 9.203, 9.442], [8.011, 5.58, 8.102], [2.859, 3.557, 5.64], [8.404, 7.239, 6.146], [8.503, 7.188, 12.121], [5.014, 1.647, 7.116], [2.085, 6.637, 14.596], [1.86, 2.392, 12.152], [6.356, 9.006, 6.043], [0.539, 3.223, 7.838], [4.599, 8.04, 7.842], [5.806, 3.186, 12.553], [9.148, 4.608, 10.345], [5.33, 9.043, 12.908], [5.016, 5.669, 5.792], [3.93, 6.607, 8.268], [7.194, 10.259, 10.568], [1.239, 7.397, 9.09], [2.391, 4.917, 11.61], [9.648, 1.973, 6.109], [4.716, 5.544, 7.37], [1.341, 0.648, 10.326], [10.43, 6.488, 8.826], [6.643, 5.344, 5.708], [5.637, 10.237, 8.632], [2.336, 6.854, 8.026], [2.965, 3.714, 7.252], [6.07, 1.26, 8.263], [6.828, 4.076, 11.62], [5.558, 7.796, 11.952], [10.417, 3.417, 6.319], [4.815, 8.59, 6.312], [9.506, 10.168, 12.299], [9.85, 0.458, 8.352], [9.676, 9.898, 10.711], [1.028, 2.745, 20.276], [0.252, 4.004, 17.908], [1.865, 7.222, 10.608], [3.967, 4.629, 5.046], [7.546, 1.38, 7.616], [0.984, 8.976, 8.918], [6.97, 1.34, 10.828], [3.644, 0.997, 6.528], [3.87, 9.921, 6.097], [9.304, 4.615, 6.089], [4.329, 3.333, 11.902], [1.226, 3.705, 5.337], [8.994, 5.941, 9.396], [8.393, 3.638, 11.409], [8.76, 9.914, 6.27], [3.258, 1.998, 5.281], [0.218, 10.271, 9.528], [6.216, 1.607, 12.244], [6.032, 2.028, 9.671], [8.874, 8.712, 12.779], [0.496, 0.075, 12.796], [2.073, 2.758, 8.204], [8.97, 5.318, 19.3], [3.246, 9.125, 22.133], [10.126, 1.226, 19.741], [9.595, 6.341, 12.902], [1.494, 8.011, 22.418], [1.665, 7.843, 20.258], [2.682, 1.01, 15.974], [2.704, 6.893, 17.695], [3.276, 9.513, 18.462], [6.486, 8.258, 18.188], [5.11, 2.903, 20.374], [7.124, 5.792, 17.282], [3.122, 0.262, 19.958], [0.245, 4.544, 19.843], [8.187, 7.976, 20.336], [10.244, 0.098, 23.521], [8.493, 4.195, 23.947], [4.992, 4.195, 23.954], [3.938, 4.08, 17.261], [8.496, 1.389, 23.896], [1.496, 9.449, 23.945], [7.718, 8.114, 15.272], [10.342, 2.23, 15.063], [0.146, 1.138, 17.841], [10.243, 9.125, 22.132], [8.493, 9.447, 23.947], [4.994, 6.638, 23.897], [3.245, 5.345, 23.523], [10.241, 1.348, 21.936], [3.246, 0.094, 23.524], [1.491, 6.639, 23.89], [2.197, 5.119, 19.732], [1.49, 1.391, 23.893], [6.782, 9.287, 19.834], [9.193, 5.214, 17.159], [3.171, 1.821, 18.765], [6.744, 0.096, 23.523], [3.246, 3.875, 22.132], [8.492, 2.76, 22.421], [5.099, 9.151, 15.701], [6.74, 3.876, 22.134], [3.246, 1.348, 21.941], [4.994, 9.446, 23.95], [1.21, 2.248, 16.484], [6.739, 6.599, 21.941], [9.86, 7.164, 17.232], [6.742, 9.127, 22.131], [8.157, 0.282, 19.502], [10.244, 6.597, 21.937], [8.493, 8.011, 22.421], [6.742, 5.344, 23.525], [3.328, 6.978, 19.665], [9.998, 5.421, 15.348], [2.954, 5.679, 16.125], [1.169, 10.468, 20.028], [3.715, 3.815, 19.196], [1.497, 4.197, 23.947], [3.245, 6.598, 21.939], [4.997, 1.389, 23.899], [6.08, 3.447, 14.107], [8.495, 6.636, 23.891], [6.205, 7.531, 16.368], [8.387, 2.347, 14.616], [10.245, 3.873, 22.132], [4.994, 8.008, 22.422], [1.496, 2.759, 22.42], [10.245, 5.345, 23.52], [5.039, 8.055, 20.35], [6.761, 1.924, 19.669], [0.998, 8.987, 15.646], [4.993, 2.758, 22.424], [6.742, 1.35, 21.939], [6.18, 2.468, 17.897], [9.033, 3.476, 12.89], [2.992, 10.459, 12.49], [4.657, 0.619, 17.059], [6.984, 6.216, 19.625], [0.634, 4.524, 13.688], [4.9, 6.089, 15.692], [6.909, 7.009, 12.467], [4.848, 5.492, 19.469], [2.916, 9.077, 14.359], [9.977, 7.558, 15.041], [8.527, 0.629, 13.141], [8.177, 3.651, 16.107], [8.615, 2.714, 20.255], [6.014, 4.077, 16.297], [1.957, 3.975, 15.563], [7.024, 1.087, 15.369], [6.901, 9.848, 14.136], [5.41, 0.323, 19.61], [0.946, 8.796, 18.007]]}, "structure_after_r2SCAN": {"cell_angstrom": [10.5, 10.5, 29.0], "elements": "O Si O Si O O O Si O O Si Si O O Si Si O Si O Si O O O O O O Si O O Si Si O Si O O O O O O O O O Si O Si Si Si Si O O O O O O O O Si Si O O O O Si Si O O Si O O O O Si O O Hf O Hf O O O O O O O Hf Hf O Hf O O O O O O O O O O O Hf O Hf O O O Hf Hf O Hf O Hf O O O O Hf O O O O O Hf Hf Hf O Hf O Hf O O O O O Hf Hf O Hf Hf Hf O Hf O Hf O O O O Nd Dy Nd O O O Nd Dy O O O Dy O O Dy O Nd", "tags": "10011010111001110001011000111001110010000001100101111000100010110011111012112111111111122212211122222221211122212221212122211111222121122221112211111111111111111111", "positions_angstrom": [[8.382, 2.138, 10.685], [8.084, 5.656, 6.473], [2.458, 1.23, 7.67], [1.743, 0.775, 11.868], [4.02, 5.982, 9.751], [4.621, 7.228, 5.378], [2.586, 3.08, 9.703], [8.967, 0.831, 7.058], [4.19, 6.874, 12.102], [5.806, 8.082, 10.306], [2.822, 3.378, 11.266], [7.81, 8.662, 6.675], [7.625, 8.585, 8.308], [8.499, 7.11, 10.422], [3.118, 6.291, 11.058], [6.58, 9.194, 9.435], [8.011, 5.58, 8.102], [2.859, 3.557, 5.64], [8.404, 7.239, 6.146], [8.51, 7.204, 12.059], [5.014, 1.647, 7.116], [1.962, 6.775, 14.394], [1.775, 2.445, 12.107], [6.356, 9.006, 6.043], [0.539, 3.223, 7.838], [4.599, 8.04, 7.842], [5.791, 3.191, 12.476], [9.15, 4.614, 10.303], [5.312, 9.071, 12.774], [5.016, 5.669, 5.792], [3.93, 6.607, 8.268], [7.195, 10.241, 10.563], [1.24, 7.398, 9.09], [2.368, 4.926, 11.606], [9.648, 1.973, 6.109], [4.716, 5.544, 7.37], [1.335, 0.692, 10.27], [10.43, 6.488, 8.826], [6.643, 5.344, 5.708], [5.637, 10.237, 8.632], [2.336, 6.854, 8.026], [2.965, 3.714, 7.252], [6.07, 1.26, 8.263], [6.791, 4.065, 11.507], [5.561, 7.776, 11.907], [10.417, 3.417, 6.319], [4.815, 8.59, 6.312], [9.549, 10.163, 12.252], [9.85, 0.458, 8.352], [9.688, 9.892, 10.667], [1.102, 2.86, 19.961], [0.255, 4.101, 17.679], [1.878, 7.235, 10.6], [3.967, 4.629, 5.046], [7.546, 1.38, 7.616], [0.984, 8.976, 8.918], [6.982, 1.327, 10.804], [3.644, 0.997, 6.528], [3.87, 9.921, 6.097], [9.304, 4.615, 6.089], [4.299, 3.308, 11.862], [1.226, 3.705, 5.337], [8.989, 5.955, 9.382], [8.362, 3.643, 11.334], [8.76, 9.914, 6.27], [3.258, 1.998, 5.281], [0.23, 10.278, 9.506], [6.235, 1.608, 12.222], [6.021, 2.021, 9.667], [8.887, 8.721, 12.706], [0.559, 0.023, 12.728], [2.073, 2.758, 8.204], [8.958, 5.43, 19.072], [3.292, 9.231, 21.802], [10.176, 1.356, 19.406], [9.652, 6.356, 12.738], [1.539, 8.117, 22.088], [1.713, 7.963, 19.949], [2.81, 1.033, 15.612], [2.689, 7.028, 17.401], [3.317, 9.618, 18.159], [6.534, 8.388, 17.903], [5.122, 2.996, 20.052], [7.13, 5.917, 17.025], [3.135, 0.383, 19.623], [0.244, 4.675, 19.594], [8.241, 8.108, 20.016], [10.29, 0.204, 23.191], [8.539, 4.301, 23.617], [5.038, 4.301, 23.624], [3.883, 4.203, 17.008], [8.541, 1.496, 23.566], [1.542, 9.555, 23.615], [7.749, 8.19, 15.078], [10.407, 2.312, 14.866], [0.239, 1.205, 17.525], [10.289, 9.231, 21.802], [8.538, 9.553, 23.617], [5.039, 6.744, 23.567], [3.291, 5.451, 23.193], [10.287, 1.454, 21.606], [3.292, 0.2, 23.194], [1.537, 6.745, 23.56], [2.195, 5.257, 19.452], [1.536, 1.497, 23.563], [6.84, 9.421, 19.536], [9.207, 5.301, 16.948], [3.174, 1.917, 18.382], [6.79, 0.202, 23.193], [3.292, 3.981, 21.802], [8.538, 2.866, 22.091], [5.116, 9.28, 15.489], [6.786, 3.982, 21.803], [3.291, 1.454, 21.611], [5.04, 9.552, 23.62], [1.357, 2.288, 16.207], [6.784, 6.705, 21.611], [9.943, 7.237, 17.027], [6.787, 9.233, 21.801], [8.198, 0.423, 19.176], [10.289, 6.704, 21.607], [8.538, 8.117, 22.091], [6.788, 5.45, 23.195], [3.366, 7.088, 19.349], [9.986, 5.478, 15.156], [2.926, 5.801, 15.84], [1.19, 10.565, 19.709], [3.679, 3.916, 18.933], [1.542, 4.303, 23.617], [3.291, 6.704, 21.609], [5.043, 1.495, 23.569], [6.072, 3.488, 14.011], [8.541, 6.742, 23.561], [6.215, 7.63, 16.12], [8.41, 2.377, 14.552], [10.291, 3.979, 21.802], [5.04, 8.114, 22.092], [1.541, 2.866, 22.089], [10.291, 5.451, 23.19], [5.1, 8.15, 20.027], [6.799, 2.052, 19.358], [1.029, 9.136, 15.514], [5.039, 2.864, 22.094], [6.788, 1.456, 21.609], [6.155, 2.573, 17.605], [8.986, 3.516, 12.818], [3.062, 10.608, 12.386], [4.779, 0.708, 16.836], [6.983, 6.368, 19.331], [0.57, 4.539, 13.517], [4.872, 6.21, 15.439], [6.923, 7.015, 12.435], [4.853, 5.581, 19.143], [2.944, 9.353, 14.314], [10.114, 7.625, 14.86], [8.589, 0.665, 13.045], [8.167, 3.707, 15.972], [8.668, 2.838, 19.932], [5.984, 4.232, 16.106], [1.986, 4.048, 15.279], [7.044, 1.103, 15.264], [6.912, 9.904, 13.967], [5.448, 0.442, 19.262], [0.969, 8.88, 17.794]]}, "notes_on_the_results": {"known_limit": "Where our DFT code holds a lanthanide's 4f shell in the core, it uses pslibrary's PAW files with an added f projector. That projector was set by agreement with VASP, so a repeat in VASP isn't wholly independent. "}, "run_times": ["melt and quench of 2 cells with the learned potential PET-MAD, 64 runs (164 atoms): 3,372 to 6,911 s each on 4 vCPUs (AMD EPYC).", "r²SCAN relaxation in our DFT code, 128 runs (164 atoms): 130 to 1,704 s each on 16 vCPUs (AMD EPYC, Intel Xeon).", "HSE06 single point in our DFT code, 4 runs (164 atoms): 450 to 790 s each on 16 vCPUs (AMD EPYC)."]}